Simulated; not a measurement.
{"formula": "C2H5N5", "space_group": "P3_1", "property": "refractive index and optical absorption", "method": {"name": "r²SCAN+rVV10 by independent particles, moved to HSE06's gap, without excitons, local fields, phonons or spin–orbit coupling", "program": "dft", "known_error": "In our tests on three crystals of molecules or rare-gas atoms the refractive index was 6 to 9% too high, partly because their relaxed cells are denser than the measured ones."}, "notes": ["Local fields, which are strong in a molecule or a molecular ion, would lower the index most along its bonds, and can halve the birefringence.", "The onsets rest on HSE06's gap, which is too narrow in such crystals, and leave out excitons, which lower a real edge and so take back much of that error, or reverse it. In our two tests, that gap lay 0.3 and 0.4 eV above the measured edge of absorption.", "Coordinates of k are in the reciprocal axes of the conventional cell.", "The remaining notes are on the crystal's structure and ground state.", "In a crystal of molecules, the gap in r²SCAN+rVV10 was typically 35 to 45% narrower than by G₀W₀ in our tests."], "structure": {"cell": {"a": 7.172, "c": 6.834}, "sites": [["C", "3a", 0.0141, 0.3908, 0], ["C", "3a", 0.0503, 0.4124, 0.7847], ["H", "3a", 0.0656, 0.1295, 0.7322], ["H", "3a", 0.2215, 0.5138, 0.7515], ["H", "3a", 0.2349, 0.0192, 0.2054], ["H", "3a", 0.2869, 0.1889, 0.3921], ["H", "3a", 0.5223, 0.0361, 0.3857], ["N", "3a", 0.2256, 0.0254, 0.3583], ["N", "3a", 0.2336, 0.0066, 0.775], ["N", "3a", 0.3108, 0.0344, 0.9578], ["N", "3a", 0.4624, 0.4639, 0.4438], ["N", "3a", 0.4898, 0.0292, 0.9601]], "relaxed_in": "r²SCAN+rVV10", "starting_structure": "a measured one from the Crystallography Open Database"}, "values": {"refractive_index_at_long_wavelengths": 1.69, "electronic_permittivity": 2.85, "refractive_index_at_589_nm": 1.71, "refractive_index_at_589_nm_by_polarisation": {"across c": 1.67, "along c": 1.79}, "birefringence_at_long_wavelengths": 0.117, "birefringence_at_589_nm": 0.123, "abbe_number": 49, "onset_of_direct_absorption_at_1_per_μm_eV": 6.76, "onset_above_band_gap_eV": 0.05, "onset_of_direct_absorption_at_10_per_μm_eV": 6.78, "direct_absorption_at_589_nm_per_μm": 0, "efficiency_of_an_ideal_solar_cell_0.5_μm_thick_by_direct_absorption_percent": 0.0}, "ground_state": {"method": "r²SCAN+rVV10", "program": "dft", "energy_above_hull_meV_per_atom": 206, "magnetic_order": "none"}, "notes_on_the_results": {"notes": ["Every transition is moved up by 1.15 eV, which makes the least direct gap 6.76 eV, as in HSE06. The band gap in HSE06 is 6.71 eV, and without phonons nothing is absorbed between the two.", "The transition across r²SCAN+rVV10's least direct gap, at a point near k = (0, 0, 0.2), is weak: its Kane energy 2|p|²/m is 0.50 eV, as a mean over polarisations (0.75 across c and 0.00 along c). The first transition at that point whose mean Kane energy is 1 eV or more lies 0.98 eV higher. But absorption is strong just above that gap, so the transition across the least direct gap doesn't describe the edge.", "The polarisations' onsets lie close together: their spread, from where one reaches 1 per μm to where all do, is 0.01 eV.", "Up to 14 eV, the mean ε₂, smoothed by 0.1 eV, has peaks of 3.2 at 7.1 eV, 5.9 at 7.8 eV, 2.3 at 8.7 eV and 1.7 at 10.7 eV."]}, "run_times": {"this_property": ["HSE06 single point with band energies (36 atoms, 18 k-points, bands at 4 k-points): 22 s on 16 vCPUs (AMD EPYC).", "r²SCAN+rVV10 single point with independent-particle optics (36 atoms, 4×4×4 k-mesh, 141 bands, k·p interpolation between the k-points): 17 s on 16 vCPUs (AMD EPYC).", "r²SCAN+rVV10 single point with independent-particle optics (36 atoms, 4×4×4 k-mesh, 1 k-point for the optics, 60 empty bands): 16 s on 16 vCPUs (AMD EPYC).", "Together these used 15 vCPU-minutes."]}}